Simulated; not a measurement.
{"formula": "K2Ti(IO3)6", "space_group": "R-3", "property": "refractive index and optical absorption", "method": {"name": "r²SCAN by independent particles, moved to HSE06's gap, without excitons, local fields, phonons or spin–orbit coupling", "program": "dft", "known_error": "In our tests on 54 crystals with direct gaps over 1.2 eV, it missed the refractive index measured below the gap by 3% on average, while Abbe numbers were about a quarter too high, and absorption near the edge was often only half the measured."}, "notes": ["If p, d or f levels of I form a band edge, spin–orbit coupling mixes them, which can brighten a weak or forbidden transition, though not one that parity forbids.", "The onsets share the error of HSE06's gap. In our tests on 35 oxides of early transition metals to which it gave over 4 eV, HSE06's gap was always wider than the measured one, mostly an edge of absorption, by 1.0 eV on average.", "Coordinates of k are in the reciprocal axes of the conventional cell.", "The remaining notes are on the crystal's structure and ground state.", "In a wide-gap oxide of Ti, V, Nb, Ta, Mo or W, the gap in r²SCAN is typically 0 to 15% below the measured edge of absorption, by our tests."], "structure": {"cell": {"a": 11.293, "c": 11.373}, "sites": [["K", "6c", 0, 0, 0.3243], ["Ti", "3a", 0, 0, 0], ["I", "18f", 0.0152, 0.4014, 0.7768], ["O", "18f", 0.0513, 0.5737, 0.3601], ["O", "18f", 0.0688, 0.5448, 0.1186], ["O", "18f", 0.0637, 0.1578, 0.1044]], "relaxed_in": "r²SCAN", "starting_structure": "a measured one from the Crystallography Open Database"}, "values": {"refractive_index_at_long_wavelengths": 2.03, "electronic_permittivity": 4.14, "refractive_index_at_589_nm": 2.1, "refractive_index_at_589_nm_by_polarisation": {"across c": 2.09, "along c": 2.13}, "birefringence_at_long_wavelengths": 0.046, "birefringence_at_589_nm": 0.04, "abbe_number": 21, "onset_of_direct_absorption_at_1_per_μm_eV": 4.15, "onset_above_band_gap_eV": 0.14, "onset_of_direct_absorption_at_10_per_μm_eV": 4.17, "direct_absorption_at_589_nm_per_μm": 0, "efficiency_of_an_ideal_solar_cell_0.5_μm_thick_by_direct_absorption_percent": 0.0}, "ground_state": {"method": "r²SCAN", "program": "dft", "energy_above_hull_meV_per_atom": 0, "magnetic_order": "none"}, "notes_on_the_results": {"notes": ["Every transition is moved up by 1.01 eV, which makes the least direct gap 4.15 eV, as in HSE06. The band gap in HSE06 is 4.01 eV, and without phonons nothing is absorbed between the two.", "The transition across r²SCAN's least direct gap, at a point near k = (0.33, 0.42, 0.17), is weak: its Kane energy 2|p|²/m is 0.24 eV, as a mean over polarisations (0.36 across c and 0.00 along c). The first transition at that point whose mean Kane energy is 1 eV or more lies 1.30 eV higher. But absorption is strong just above that gap, so the transition across the least direct gap doesn't describe the edge.", "The polarisations' onsets lie close together: their spread, from where one reaches 1 per μm to where all do, is 0.01 eV.", "Up to 11 eV, the mean ε₂, smoothed by 0.1 eV, has a peak of 5.3 at 6.6 eV."]}, "run_times": {"this_property": ["HSE06 single point with band energies (27 atoms, 3×3×3 k-mesh, bands at 4 k-points): 62 s on 16 vCPUs (AMD EPYC).", "r²SCAN single point with independent-particle optics (27 atoms, 54 k-points, 212 bands, k·p interpolation between the k-points): 81 s on 4 vCPUs (AMD EPYC).", "r²SCAN single point with independent-particle optics (27 atoms, 54 k-points, 1 k-point for the optics, 49 empty bands): 37 s on 4 vCPUs (AMD EPYC).", "Together these used 24 vCPU-minutes."]}}